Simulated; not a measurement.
{"material": "amorphous SiO₂/largely crystalline HfO₂ with an oxide layer of 75% Be and 25% Th", "family": "dipole layers between amorphous silica and largely crystalline hafnia", "design": {"dopant": "Be", "codopant": "Th", "share": 25}, "added_cations_1e14_per_cm2": {"Be": 5.44, "Th": 1.81}, "method": "Learned potentials made this structure. NEP89 quenched the two films, and PET-MAD relaxed them, and then, with every mass set to 25 u, melted the middle of the stack at 5000 K, held it at 3200 K for 4.5 ps, cooled it to 1400 K in 9 ps and then to 100 K, and relaxed it. r²SCAN at 500 eV (PAW, Γ point, dipole correction) then relaxed it for up to 12 steps, towards 0.12 eV/Å. Atoms tagged 0 stayed where the potentials put them, and those tagged 2 moved as one body. The undoped stacks' and crystalline oxides' values were calculated beforehand in the DFT code, with the same PAW files. A threshold shift is the vacuum step of a blank, which is the same stack with a layer of HfO₂, less this stack's.", "check_against_measurements": "This method missed its check: for six elements, differences between mean shifts were 0.32 V off, where 0.25 was allowed and predicting no change gives 0.44. That supports a large change's direction, and not its size. The other quantities are unchecked. No measured shift was compared for Be. No measured shift was compared for Th.", "limits": "There is no silicon channel, gate metal or fixed charge, and the layer was put at the interface by hand. The potentials have no explicit long-range electrostatics. PET-MAD's energies favour large dipoles more than r²SCAN's do, so it probably exaggerates differences between layers. The slab's free faces can set its gap. The melt's height is fixed by an assumed volume for each oxide, which the added thickness mostly repeats.", "note": "This is one small glass. Its step scatters from glass to glass by 0.6 to 1.2 V, depending on the layer, so only the mean of many is a prediction. A state's shares are as the DFT code divides it among the atoms, and another division would give other shares.", "zero_of_the_shifts": "The blank only adds HfO₂ to HfO₂, which should shift nothing, yet its vacuum step lies 0.26 ± 0.05 V from that of the stack with no layer, for an unknown cause. So the zero of these shifts is unsure by about that much, and those from the blank were mostly more negative than the measured ones. This layer's mean shift is negative from the blank and positive from the stack with no layer, so the calculation doesn't show which way it moves a threshold.", "threshold_shift_of_all_cells_V": {"mean": -0.109, "standard_error": 0.065, "cells": 127, "mean_from_the_stack_with_no_layer": 0.157}, "r2SCAN": {"vacuum_step_hafnia_less_silica_eV": -2.56, "slab_gap_eV": 3.514, "highest_filled_state_shares": {"Si": 0.02, "O": 0.94, "Hf": 0.02, "Be": 0.02, "Th": 0.01}, "lowest_empty_state_shares": {"Si": 0.01, "O": 0.39, "Hf": 0.6, "Be": 0.0, "Th": 0.0}, "threshold_shift_V": 0.585, "largest_force_left_eV_per_angstrom": 0.114, "dopants": {"Be": {"effective_coordination_number": 3.05, "oxygen_bond_angstrom": 1.564, "share_of_its_oxygens_on_Si": 0.69, "share_of_its_oxygens_on_Hf": 0.31}, "Th": {"effective_coordination_number": 4.91, "oxygen_bond_angstrom": 2.299, "share_of_its_oxygens_on_Si": 0.75, "share_of_its_oxygens_on_Hf": 0.17}}, "Si_O_Si_bridges": 37, "oxygens_on_one_Si": 22, "O_O_bonds": 0}, "structure_from_the_learned_potentials": {"cell_angstrom": [10.5, 10.5, 28.0], "elements": "Si Si O O O Si O Si Si O O Si O O Si O O O O O O Si O O Si Si Si Si O O O Si O O O O Si O Si O O O O O Si O O O Si O O Si O Si O O Si O O O Si O Si O O O O O Si O Si O O O O Hf O Hf O Hf O O Hf O Hf Hf O O Hf O O O Hf O Hf O Hf O O O Hf O Hf O Hf Hf O Hf O O O O O O O O O O O O Hf O O O O Hf Hf O O Hf O O O Hf Hf Hf O Hf O O Hf O O O Be O O O O Be Be O Th Be Be O Th O O O Be O", "tags": "011011000100011110110110101111011001110111111100100100111010000011000100212111112222122221121212211111221112212111212121221212121222212221112211111111111111111111", "positions_angstrom": [[5.265, 9.789, 6.101], [7.544, 5.758, 9.146], [0.753, 9.182, 13.726], [4.364, 3.748, 6.506], [8.628, 5.199, 10.229], [4.582, 6.282, 15.844], [2.082, 4.79, 7.156], [4.171, 7.804, 8.114], [0.012, 1.104, 6.828], [4.528, 10.363, 11.698], [4.382, 6.175, 7.834], [0.307, 8.926, 5.836], [2.952, 1.602, 7.311], [9.576, 0.128, 12.421], [10.141, 7.632, 10.867], [2.229, 4.09, 15.645], [5.997, 2.428, 15.76], [5.263, 8.869, 7.478], [0.236, 3.761, 11.289], [0.684, 8.833, 11.088], [6.665, 4.502, 8.626], [5.203, 9.998, 13.141], [1.802, 2.93, 9.033], [0.81, 10.486, 5.94], [0.52, 9.88, 12.289], [8.231, 9.89, 6.073], [10.399, 6.195, 16.059], [4.918, 6.403, 10.434], [1.007, 6.5, 14.913], [9.972, 4.185, 13.693], [0.596, 0.721, 8.326], [8.588, 3.436, 14.143], [0.988, 2.117, 13.502], [3.448, 6.298, 5.465], [4.139, 8.991, 5.175], [8.575, 9.407, 15.069], [3.232, 0.767, 11.285], [6.268, 3.028, 10.813], [2.056, 1.378, 8.644], [4.674, 6.545, 12.02], [9.218, 8.175, 9.662], [6.153, 0.78, 13.693], [6.479, 6.701, 9.962], [4.967, 4.006, 12.955], [10.212, 4.852, 10.206], [3.408, 2.31, 11.578], [1.498, 8.148, 5.045], [10.365, 4.466, 8.633], [0.771, 3.569, 12.85], [6.758, 9.815, 5.414], [2.825, 8.132, 7.256], [5.598, 3.639, 9.474], [8.307, 6.558, 7.926], [2.994, 7.885, 5.648], [4.109, 7.671, 9.723], [2.85, 0.5, 9.726], [6.447, 3.783, 12.229], [8.932, 0.849, 6.465], [9.247, 7.451, 12.202], [9.318, 9.075, 5.147], [3.603, 5.219, 6.726], [0.397, 2.699, 6.717], [4.455, 2.186, 7.112], [5.073, 0.924, 6.275], [4.566, 4.816, 10.026], [0.454, 6.277, 10.503], [5.297, 2.321, 8.511], [10.45, 8.149, 7.255], [1.056, 3.74, 7.826], [6.421, 8.908, 13.037], [9.045, 8.014, 8.084], [8.076, 9.159, 7.506], [2.061, 5.747, 22.895], [4.049, 7.457, 16.902], [9.057, 5.747, 22.892], [8.909, 8.884, 16.97], [8.861, 6.611, 15.68], [3.882, 5.987, 18.803], [7.534, 7.64, 17.835], [5.61, 8.783, 17.744], [9.05, 2.938, 22.951], [2.056, 0.497, 22.901], [0.308, 1.789, 22.529], [0.312, 0.535, 20.946], [7.492, 0.747, 18.887], [9.064, 9.626, 21.432], [9.062, 0.498, 22.903], [0.307, 3.261, 21.143], [3.809, 7.037, 22.527], [2.172, 7.15, 18.854], [7.176, 10.082, 17.234], [5.559, 8.187, 22.954], [7.192, 5.949, 18.879], [5.554, 0.496, 22.888], [2.068, 8.756, 17.597], [7.317, 0.53, 20.945], [2.06, 4.374, 21.424], [9.088, 1.862, 18.615], [2.039, 4.64, 19.086], [1.076, 1.549, 16.742], [5.598, 3.337, 17.359], [5.601, 9.887, 19.353], [9.054, 4.372, 21.426], [7.295, 5.783, 20.945], [0.436, 5.902, 18.858], [3.711, 0.98, 18.865], [2.053, 8.846, 15.675], [5.552, 4.377, 21.428], [2.061, 2.939, 22.952], [9.07, 5.238, 19.297], [2.059, 8.189, 22.953], [2.189, 4.39, 13.089], [2.044, 9.943, 19.279], [3.812, 2.038, 14.18], [7.314, 8.507, 21.142], [0.184, 4.89, 17.037], [5.554, 5.745, 22.906], [9.007, 9.801, 19.253], [3.797, 0.528, 20.94], [1.908, 1.948, 19.142], [5.56, 9.618, 21.424], [5.552, 2.937, 22.952], [4.405, 5.074, 16.971], [3.81, 8.504, 21.134], [5.421, 7.218, 19.069], [3.804, 1.788, 22.521], [1.814, 3.283, 17.287], [3.806, 3.251, 21.127], [5.498, 4.645, 19.304], [7.308, 7.036, 22.529], [0.312, 8.507, 21.132], [0.314, 5.784, 20.94], [7.302, 3.257, 21.133], [0.282, 0.779, 18.732], [0.312, 7.041, 22.523], [2.061, 9.625, 21.426], [3.813, 5.78, 20.943], [8.214, 0.442, 13.855], [5.777, 1.873, 18.761], [4.052, 9.807, 14.231], [7.305, 1.791, 22.523], [9.064, 8.187, 22.955], [7.144, 4.785, 17.281], [7.72, 4.62, 14.765], [1.31, 8.078, 14.613], [6.144, 6.579, 15.494], [0.213, 9.764, 17.363], [3.701, 2.536, 17.494], [7.617, 2.855, 12.924], [7.488, 5.541, 15.95], [2.297, 5.111, 14.524], [3.835, 9.992, 17.459], [7.522, 7.005, 13.393], [5.295, 1.82, 14.578], [3.628, 3.034, 12.912], [1.937, 0.215, 12.17], [2.179, 0.638, 14.718], [7.028, 5.276, 12.252], [3.749, 5.959, 14.491], [0.064, 7.32, 17.336], [4.344, 5.488, 13.042], [8.866, 1.993, 14.862]]}, "structure_after_r2SCAN": {"cell_angstrom": [10.5, 10.5, 28.0], "elements": "Si Si O O O Si O Si Si O O Si O O Si O O O O O O Si O O Si Si Si Si O O O Si O O O O Si O Si O O O O O Si O O O Si O O Si O Si O O Si O O O Si O Si O O O O O Si O Si O O O O Hf O Hf O Hf O O Hf O Hf Hf O O Hf O O O Hf O Hf O Hf O O O Hf O Hf O Hf Hf O Hf O O O O O O O O O O O O Hf O O O O Hf Hf O O Hf O O O Hf Hf Hf O Hf O O Hf O O O Be O O O O Be Be O Th Be Be O Th O O O Be O", "tags": "011011000100011110110110101111011001110111111100100100111010000011000100212111112222122221121212211111221112212111212121221212121222212221112211111111111111111111", "positions_angstrom": [[5.265, 9.789, 6.101], [7.541, 5.762, 9.139], [0.832, 9.21, 13.729], [4.364, 3.748, 6.506], [8.618, 5.212, 10.223], [4.604, 6.558, 15.853], [2.082, 4.79, 7.156], [4.171, 7.804, 8.114], [0.012, 1.104, 6.828], [4.569, 10.427, 11.78], [4.382, 6.175, 7.834], [0.307, 8.926, 5.836], [2.952, 1.602, 7.311], [9.602, 0.117, 12.499], [10.145, 7.679, 10.856], [2.166, 4.317, 15.722], [5.9, 2.435, 16.108], [5.263, 8.869, 7.478], [0.199, 3.863, 11.339], [0.704, 8.873, 11.081], [6.665, 4.502, 8.626], [5.212, 10.123, 13.256], [1.799, 2.928, 9.037], [0.81, 10.486, 5.94], [0.552, 9.887, 12.305], [8.231, 9.89, 6.073], [10.265, 6.389, 16.175], [4.92, 6.412, 10.443], [0.965, 6.742, 15.148], [9.841, 4.218, 13.771], [0.596, 0.721, 8.326], [8.52, 3.377, 14.224], [1.082, 2.35, 13.517], [3.448, 6.298, 5.465], [4.139, 8.991, 5.175], [8.645, 9.526, 15.282], [3.254, 0.799, 11.327], [6.256, 3.084, 10.843], [2.056, 1.378, 8.644], [4.721, 6.572, 12.04], [9.204, 8.215, 9.662], [6.12, 0.888, 13.902], [6.477, 6.697, 9.965], [4.99, 4.085, 13.008], [10.205, 4.896, 10.194], [3.481, 2.323, 11.696], [1.498, 8.148, 5.045], [10.365, 4.466, 8.633], [0.709, 3.804, 12.912], [6.758, 9.815, 5.414], [2.825, 8.132, 7.256], [5.594, 3.651, 9.477], [8.307, 6.558, 7.926], [2.994, 7.885, 5.648], [4.11, 7.675, 9.727], [2.873, 0.562, 9.768], [6.472, 3.824, 12.264], [8.932, 0.849, 6.465], [9.256, 7.507, 12.2], [9.318, 9.075, 5.147], [3.603, 5.219, 6.726], [0.397, 2.699, 6.717], [4.455, 2.186, 7.112], [5.073, 0.924, 6.275], [4.556, 4.829, 10.03], [0.44, 6.331, 10.453], [5.297, 2.321, 8.511], [10.45, 8.149, 7.255], [1.056, 3.74, 7.826], [6.536, 9.123, 13.175], [9.045, 8.014, 8.084], [8.076, 9.159, 7.506], [1.976, 6.198, 23.046], [4.242, 7.897, 16.757], [8.972, 6.198, 23.043], [8.848, 9.275, 17.243], [8.779, 6.479, 15.581], [3.806, 6.299, 18.934], [7.42, 7.961, 17.885], [5.561, 9.159, 17.858], [8.965, 3.389, 23.102], [1.971, 0.948, 23.052], [0.223, 2.24, 22.68], [0.227, 0.986, 21.097], [7.393, 1.151, 19.025], [8.978, 10.077, 21.583], [8.977, 0.949, 23.054], [0.222, 3.712, 21.294], [3.724, 7.488, 22.679], [2.104, 7.502, 18.776], [7.116, 10.457, 17.385], [5.473, 8.638, 23.106], [7.104, 6.294, 18.976], [5.469, 0.948, 23.039], [2.091, 9.209, 17.733], [7.232, 0.981, 21.096], [1.975, 4.826, 21.575], [9.024, 2.219, 18.742], [1.974, 5.04, 19.274], [1.08, 1.793, 16.915], [5.525, 3.656, 17.485], [5.519, 10.289, 19.498], [8.969, 4.823, 21.577], [7.21, 6.234, 21.096], [0.344, 6.258, 18.976], [3.645, 1.388, 19.03], [1.906, 9.162, 15.838], [5.467, 4.828, 21.579], [1.976, 3.39, 23.103], [8.98, 5.609, 19.458], [1.974, 8.64, 23.105], [1.934, 4.84, 13.164], [2.026, 10.357, 19.462], [3.881, 2.162, 14.355], [7.228, 8.958, 21.294], [0.156, 5.152, 17.228], [5.469, 6.196, 23.057], [8.878, 10.18, 19.42], [3.712, 0.979, 21.091], [1.815, 2.353, 19.317], [5.474, 10.069, 21.576], [5.466, 3.388, 23.103], [4.338, 5.455, 17.088], [3.725, 8.954, 21.286], [5.295, 7.595, 19.166], [3.719, 2.239, 22.672], [1.733, 3.597, 17.385], [3.721, 3.702, 21.278], [5.416, 5.035, 19.456], [7.223, 7.487, 22.681], [0.227, 8.958, 21.284], [0.228, 6.235, 21.092], [7.216, 3.708, 21.284], [0.234, 1.167, 18.882], [0.227, 7.492, 22.674], [1.975, 10.076, 21.577], [3.728, 6.231, 21.095], [8.18, 0.362, 13.883], [5.707, 2.301, 18.983], [3.999, 9.898, 14.273], [7.219, 2.242, 22.675], [8.979, 8.638, 23.106], [7.078, 5.076, 17.43], [7.567, 4.376, 14.993], [1.286, 8.255, 14.788], [6.162, 6.57, 15.405], [0.19, 10.017, 17.666], [3.629, 2.97, 17.732], [7.594, 2.841, 12.949], [7.458, 5.542, 15.953], [2.217, 5.358, 14.603], [3.794, 10.403, 17.587], [7.538, 7.05, 13.415], [5.326, 1.886, 14.84], [3.895, 2.936, 13.001], [1.926, 0.298, 12.193], [2.139, 0.818, 14.695], [7.112, 5.288, 12.32], [3.719, 6.142, 14.546], [-0.295, 7.535, 17.428], [4.297, 5.575, 13.101], [8.86, 1.912, 14.873]]}, "run_times": ["melt and quench of 2 cells with the learned potential PET-MAD, 64 runs (162 atoms): 2,350 to 7,315 s each on 4 vCPUs (AMD EPYC, Intel Xeon).", "r²SCAN relaxation, 128 runs (162 atoms): 141 to 1,270 s each on 16 vCPUs (AMD EPYC, Intel Xeon).", "HSE06 single point, 4 runs (162 atoms): 645 to 1,052 s each on 16 vCPUs (AMD EPYC, Intel Xeon)."]}